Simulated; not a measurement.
{"formula": "Au8Si", "space_group": "I4/mmm", "property": "Mössbauer parameters", "of": {"nucleus": "197Au"}, "method": {"name": "r²SCAN", "program": "dft", "known_error": "Those of linear gold(I) were 11 to 38% too small, and those of square-planar gold(III) up to 1.9 mm/s off, most of all where the measured one is near zero."}, "notes": ["Spin–orbit coupling is left out, which can move the gradients at and beside Au. In our tests it moved some heavy elements' by next to nothing, and Bi's in Bi₂Se₃ by over half."], "values": {"sites": {"Au1": {"isomer_shift_mm_per_s": null, "quadrupole_splitting_mm_per_s": -0.72, "Vzz_1e21_V_per_m2": -6.82, "asymmetry": 0.11, "Vzz_axis": "at right angles to c"}, "Au2": {"isomer_shift_mm_per_s": null, "quadrupole_splitting_mm_per_s": 0.45, "Vzz_1e21_V_per_m2": 4.01, "asymmetry": 0.63, "Vzz_axis": "at right angles to c (along its bonds to Au and Si)"}}}, "structure": {"cell": {"a": 8.753, "c": 4.059}, "sites": [["Au", "8h", 0.3373, 0.3373, 0], ["Au", "8i", 0.3304, 0, 0], ["Si", "2a", 0, 0, 0]], "relaxed_in": "r²SCAN", "starting_structure": "a calculated one from the Alexandria database"}, "ground_state": {"method": "r²SCAN", "program": "dft", "energy_above_hull_meV_per_atom": 116, "magnetic_order": "none"}, "notes_on_the_results": {"notes": ["The parameters are for atoms at rest. Velocities are for the γ ray of 77.3 keV. The splitting has the sign of eQVzz, for the ground level's tabulated quadrupole moment Q of +547 mb (Stone, IAEA, INDC(NDS)-0833, 2021). A site's number counts its element's sites in the structure's order.", "At Au1 the isomer shift comes out as −0.49 mm/s.", "At Au2 the isomer shift comes out as −0.83 mm/s.", "By Löwdin's projections in the DFT code, Au1's d orbitals hold 9.73 electrons, and dxy + dx²−y² − (dxz + dyz)/2 − dz² is −0.02, with z along the axis of Vzz; Au2's d orbitals hold 9.76 electrons, and dxy + dx²−y² − (dxz + dyz)/2 − dz² is +0.02, with z along the axis of Vzz. These counts move charge from anions to cations, so they compare only between sites with like neighbours, and to about 0.03 electron. A positive imbalance makes Vzz more positive, but uneven p orbitals, which aren't counted, often outweigh it.", "The isomer shift is against a source in Pt, from the density at the nucleus by a straight line that is fitted to the measured shifts of 12 sites. It misses those by nearly a fifth of their range, so the shift isn't given as a value."]}, "run_times": {"this_property": ["r²SCAN single point with electric field gradients (9 atoms, 2,560 k-points): 1.8 min on 4 vCPUs (Intel Xeon).", "r²SCAN single point with electric field gradients on a coarser k-mesh as a check (9 atoms, 1,296 k-points): 64 s on 4 vCPUs (Intel Xeon).", "r²SCAN single point (9 atoms, 648 k-points): 67 s on 4 vCPUs (Intel Xeon).", "Together these used 16 vCPU-minutes."]}}